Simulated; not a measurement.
{"property": "capture of carriers at a defect's level", "host": "bixbyite In₂O₃", "formula": "In2O3", "space_group": "Ia-3", "defect": "a vacancy of In", "symbol": "v_In", "level": "(+1/0)", "lies_on": "site 2 of In's 2 kinds (6 O at a mean 2.19 Å in the crystal)", "series": ["Capture at the levels of v_In in bixbyite In₂O₃", "Capture at the (+1/0) level of v_In in bixbyite In₂O₃, alone and with a neighbouring defect", "Capture at the (+1/0) level of defects on a site of In in bixbyite In₂O₃", "Capture at the (+1/0) level of a vacancy on a cation's site, in several hosts"], "method": "Every value is calculated by DFT, and not measured, in our plane-wave PAW DFT code. Each is under its method's name: the screened hybrid HSE06; DD-r²SCAN, which is r²SCAN with a share of 1/ε∞ = 0.232 of unscreened exact exchange; the middle-range hybrid HISS; or plain r²SCAN, whose gap is too narrow. The cell has 160 sites, on r²SCAN's lattice, with one mean-value k-point and smooth cutoffs centred on 510 eV (HSE06 and HISS) and 540 eV (DD-r²SCAN and r²SCAN). Each charge's start came from a search of many sites, shapes and spins in r²SCAN and HSE06, on an earlier build. HSE06 relaxed those starts. To find two states that a downhill path joins, one charge's structure is then given the other charge and relaxed. Each method relaxed both states at those spins, and followed each along the line through the minima, with closed shells kept unpolarised. Lower electronic states were searched for at both minima's structures, and not at the other points. The points take a looser SCF tolerance than the default, which moved a test's energy by under 0.2 meV. Where the carrier leaves its orbital on the defect, the difference of the two curves is extended as a straight line. Levels have Kumagai and Oba's correction (Phys. Rev. B 89, 195205), and count from that method's own band edges. The ions beyond the cell are added, as a second vibration that a point charge displaces, to the relaxation energies, Huang–Rhys factors, light, barriers and cross-sections. Cross-sections follow Alkauskas, Yan and Van de Walle (Phys. Rev. B 90, 075202), on each method's anharmonic curves. All take HSE06's electron–phonon coupling with the bands within 26 meV of the edge, uncorrected for the cell's charge, and a point charge's Sommerfeld factor at HSE06's harmonic mean mass. That analysis is by our own code. There is no spin–orbit coupling, dispersion term, vibrational entropy or narrowing of the gap by vibrations.", "lab_check": {"result": "This kind missed most of the marks that were set before it was compared with measurements. Only its levels passed. The figures are HSE06's, mostly for Si, Ge and GaN, and no gate oxide or silicon nitride was checked.", "levels": "Passed in HSE06 and DD-r²SCAN, and missed in the other two. 55 of 57 were found, and missed by 0.13 eV on average (10% of the gap), and by up to 0.67. DD-r²SCAN's missed by 0.13, HISS's by 0.18 and r²SCAN's by 0.28. Differences within a host missed by 0.14 eV, which is 90% of their mean size, though those over 0.2 eV had the right sign in 93% of pairs. The only three in oxides (Ga₂O₃ and ZnO) were all about 0.4 eV too shallow (34 to 71% of their depth). HSE06's gaps of GaN and AlN are 8% too narrow, and the other hybrids' 5 to 16% too wide. Oxides' gaps may be further off.", "relaxation_energies": "Missed. 20 were too large by 0.17 eV on average (53% of the measured mean), as an offset and not a factor, and the other hybrids' were larger still. In GaN about 0.07 eV of that comes from how the measured ones are defined. Changes within a host were good to 28%, and those over 0.1 eV had the right sign in 96% of pairs. Ten phonon energies were 37% too low, largely as they leave out the ions beyond the cell.", "light": "Missed. All 16 energies were too low, by 0.45 eV on average (17%; DD-r²SCAN's missed by 12% and HISS's by 11%) and by up to 1.3 in ZnO, though changes over 0.2 eV within a host all had the right sign. Ten widths in GaN were within 11% on average, but their order was unreliable.", "cross_sections": "Missed badly. 30 of 44 got a value. The 16 that release under three times their relaxation energy were off by a median factor of 10, and by up to 10⁵. The other 14 were off by a median factor of about 6,000, and by up to 10¹⁰ or more, nearly all too low, as were all 7 at attractive centres.", "barriers": "Missed. The cross-sections' own had a value for only 11, which missed by 0.02 eV on average, or as much as their size. Of the 16 classical barriers on the curves, 8 were under 0.1 eV, and the rest were 0.12 to 2.3 eV. So a high barrier or a small cross-section here doesn't show that the real capture is slow."}, "known_error": "A random sample, of 69 levels of 25 defects, was repeated in HSE06 in a cell about twice as large, at one k-point. In gaps over 2 eV the levels moved by 0.3% of the gap on average, the relaxation energies by 1.5% of their mean and the barriers by 5% of theirs. In narrower gaps those were 1.3%, 7% and 27%, the last mostly in a few cases. Cross-sections typically moved under twofold, but at worst by over 10⁵ (in Ge). By the later, fuller set of those repeats, about one in nine distances between the minima, and one in seven Huang–Rhys factors, moved by 10% or more. Searching 26 crossings in all coordinates changed their barriers by about 20% of their mean, and lowered 5 by over 0.1 eV. In a small cell, VASP's HSE06 repeated 172 sums of the two relaxation energies to 0.3% of their mean in the wider gaps, and to 0.5% in the narrower. In one more it ended in another electronic state, and was 55% higher. A barrier that rests on an extended curve is rough. Searching 61 defects again, with three times the random moves, found a lower state at 7 of their 183 stable charges (4%).", "definitions": "Q is the mass-weighted distance along the straight line from the higher charge's minimum (x = 0) to the lower's (x = 1). A charge's relaxation energy is its energy at the other's structure above its own minimum. Its phonon energy is from the cell's curvature along Q about that minimum, and its Huang–Rhys factor counts the phonons in its relaxation. A barrier on the curves is the least classical energy at which the two states meet, with the carrier at its band's edge. Tunnelling or a crossing off the line can make a real activation energy far lower, and a repulsive centre's field adds to it. Marcus's is (released − λ)²/4λ, for the mean relaxation energy λ, where the two are within twofold. A capture is inverted if it releases more than the final charge's relaxation energy. Light's energies are vertical ones, between the level and that band's edge. They're given where they lie in the gap and both charges keep the carrier on the defect, and don't show that it glows. A width is at half height, for a Gaussian. It takes one vibration along the line for all those in the cell, and so is narrower than they would give wherever soft and stiff ones both take part. A cross-section is for direct capture by many phonons alone, into one final structure, and is the coefficient over √(3kT/m), with the density-of-states mass. It leaves out capture through excited or hydrogen-like states, other vibrations, Auger capture and light, so a real one can be far larger. The carrier is taken to be in its band, though many oxides trap holes by themselves. A host's atom between the sites, with an empty site beside it, has sometimes just swung aside by about 1 Å, with its bonds whole. A small v is a vacancy.", "notes_with_values_in_HSE06_unless_they_name_another_method": ["In this host HSE06 traps a hole with no defect, about 0.12 eV from its band's edge. So a defect binds one only by as much as its level is deeper than that.", "Some of these results are doubtful; see the notes after them."], "band_gap_eV": {"HSE06": 2.6, "DD-r²SCAN": 3.52, "HISS": 3.55, "r²SCAN": 1.67}, "level_above_valence_band_eV": {"HSE06": 0.83, "DD-r²SCAN": 1.41, "HISS": 1.37, "r²SCAN": 0.3}, "distance_between_the_minima_u½Å": {"HSE06": 2.94, "DD-r²SCAN": 3.02, "HISS": 3.1, "r²SCAN": 1.19}, "longest_move_of_an_atom_Å": {"HSE06": 0.17, "DD-r²SCAN": 0.17, "HISS": 0.17, "r²SCAN": 0.05}, "part_of_each_relaxation_energy_from_ions_beyond_the_cell_eV": 0.22, "states": [{"charge": 1, "net_spin_μB": 2, "structure_in_HSE06": "A 6-fold site of In is empty. Of the host's other atoms, these have drawn together: O–O from 2.96 to 1.30 Å. Of the host's other atoms, these have drawn apart: In–O from 2.23 to 3.15 Å and O–In from 2.23 to 3.17 Å.", "relaxation_energy_eV": {"HSE06": 0.81, "DD-r²SCAN": 1.06, "HISS": 1.2, "r²SCAN": 0.39}, "phonon_energy_meV": {"HSE06": 27, "DD-r²SCAN": 28, "HISS": 28, "r²SCAN": 32}, "Huang_Rhys_factor": {"HSE06": 25.0, "DD-r²SCAN": 33.0, "HISS": 37.0, "r²SCAN": 8.2}}, {"charge": 0, "net_spin_μB": 1, "structure_in_HSE06": "A 6-fold site of In is empty. Of the host's other atoms, these have drawn together: O–O from 2.96 to 1.30 Å. Of the host's other atoms, these have drawn apart: In–O from 2.23 to 3.16 Å and O–In from 2.23 to 3.16 Å.", "relaxation_energy_eV": {"HSE06": 1.1, "DD-r²SCAN": 1.18, "HISS": 1.27, "r²SCAN": 0.43}, "phonon_energy_meV": {"HSE06": 31, "DD-r²SCAN": 31, "HISS": 32, "r²SCAN": 35}, "Huang_Rhys_factor": {"HSE06": 32.0, "DD-r²SCAN": 34.0, "HISS": 36.0, "r²SCAN": 9.0}}], "electron_capture": {"reaction": "v_In(+1) + e⁻ → v_In(0)", "centre": "attractive", "energy_released_eV": {"HSE06": 1.77, "DD-r²SCAN": 2.11, "HISS": 2.18, "r²SCAN": 1.37}, "Marcus's_barrier_eV": {"HSE06": 0.17, "DD-r²SCAN": 0.22, "HISS": 0.18, "r²SCAN": 0.58}, "emitted_light_eV": {"HSE06": 0.67, "DD-r²SCAN": 0.93, "HISS": 0.91, "r²SCAN": 0.95}, "its_width_at_0_K_eV": {"HSE06": 0.48, "DD-r²SCAN": 0.49, "HISS": 0.5, "r²SCAN": 0.36}, "absorbed_light_that_frees_the_carrier_eV": {"HSE06": 2.58, "DD-r²SCAN": 3.17, "HISS": 3.37}, "doubts_on_the_cross_section": "An attractive centre often captures much faster through its hydrogen-like states.", "direct_multiphonon_cross_section_at_300_K_cm²": {"HSE06": 1e-15, "DD-r²SCAN": 1.4e-16, "HISS": 2.1e-16, "r²SCAN": 1.2e-18}, "its_range_among_the_hybrids_in_decades": 0.9, "in_HSE06": {"coupling_eV_per_u½Å": 0.058, "coupling_taken_at": "v_In(+1)", "Sommerfeld_factor_at_300_K": 7.3, "coefficient_at_300_K_cm³_per_s": 2.6e-08, "cross_section_cm²": {"150 K": 5.8e-16, "450 K": 1.5e-15}, "its_activation_energy_near_300_K_eV": 0.03}}, "hole_capture": {"reaction": "v_In(0) + h⁺ → v_In(+1)", "centre": "neutral", "energy_released_eV": {"HSE06": 0.83, "DD-r²SCAN": 1.41, "HISS": 1.37, "r²SCAN": 0.3}, "barrier_rests_on_an_extended_curve_in": "HSE06, DD-r²SCAN and HISS", "barrier_on_the_curves_eV": {"HSE06": 0.0, "DD-r²SCAN": 0.05, "HISS": 0.01, "r²SCAN": 0.01}, "Marcus's_barrier_eV": {"HSE06": 0.0, "DD-r²SCAN": 0.02, "HISS": 0.0, "r²SCAN": 0.01}, "emitted_light_eV": {"DD-r²SCAN": 0.35, "HISS": 0.17}, "absorbed_light_that_frees_the_carrier_eV": {"HSE06": 1.94, "DD-r²SCAN": 2.59, "HISS": 2.64, "r²SCAN": 0.72}, "direct_multiphonon_cross_section_at_300_K_cm²": {"HSE06": 3.4e-15, "DD-r²SCAN": 1.3e-15, "HISS": 3e-15, "r²SCAN": 6.9e-16}, "its_range_among_the_hybrids_in_decades": 0.4, "in_HSE06": {"coupling_eV_per_u½Å": 0.0077, "coupling_taken_at": "v_In(+1)", "Sommerfeld_factor_at_300_K": 1.0, "coefficient_at_300_K_cm³_per_s": 1.8e-08, "cross_section_cm²": {"150 K": 5.6e-15, "450 K": 2.4e-15}, "its_activation_energy_near_300_K_eV": -0.02}}, "agreement_between_methods": {"the_level_lies": {"in the gap's lower half": "HSE06, DD-r²SCAN, HISS and r²SCAN"}, "the_lower_barrier_on_the_curves_is": {"the hole's": "HSE06, DD-r²SCAN, HISS and r²SCAN"}, "the_electron's_capture_is": {"inverted": "HSE06, DD-r²SCAN, HISS and r²SCAN"}, "the_hole's_capture_is": {"inverted": "HSE06, DD-r²SCAN and HISS", "not inverted": "r²SCAN"}, "range_of_λ_among_the_hybrids_as_percent_of_its_mean": 25}, "atoms_in_HSE06": {"orbital_that_takes_the_carrier": "By Löwdin's projections at x = 0.5 and one k-point, which can make like atoms differ, it has 76% on O6 (mostly p), and 2% on the half of the atoms that is furthest from the defect.", "bonds_and_near_distances_that_change_most_Å_from_+1_to_0": ["In1–O6 2.284 → 2.109", "In3–O6 2.169 → 2.040", "In2–O6 2.183 → 2.067", "O4–O3 3.957 → 4.072", "O3–O6 2.980 → 3.077", "In2–O9 2.134 → 2.221", "O4–O1 3.954 → 4.025", "In1–O8 2.128 → 2.192", "In3–O7 2.174 → 2.237"], "shortest_distances_between_a_vacancy's_neighbours_Å": ["O–O 1.30 → 1.30 (2.96 in the perfect crystal)", "O–O 2.98 → 3.08 (2.83 in the perfect crystal)", "O–O 3.06 → 3.08 (2.83 in the perfect crystal)", "O–O 3.07 → 3.10 (2.81 in the perfect crystal)", "O–O 3.10 → 3.10 (2.81 in the perfect crystal)", "O–O 3.25 → 3.31 (2.81 in the perfect crystal)"], "columns": "atom | place at x = 0, in Å from the defect's middle | move to x = 1, in Å | moments at x = 0 and 1, in μB | Bader charges likewise", "nearest_atoms": ["O1 | 1.77 -0.42 0.49 | 0.01 -0.02 -0.01 | 0.47 0.47 | -0.40 -0.40", "O2 | 1.77 0.46 -0.47 | 0.01 -0.02 -0.01 | 0.47 0.47 | -0.40 -0.40", "O3 | -1.20 -1.48 1.30 | -0.02 -0.07 0.02 | 0.03 0.01 | -1.27 -1.28", "O4 | -1.19 1.53 -1.26 | -0.03 0.02 -0.06 | 0.01 0.01 | -1.28 -1.28", "O5 | -0.91 -1.47 -1.75 | 0.00 -0.01 -0.01 | 0.00 0.00 | -1.28 -1.28", "O6 | -0.91 1.44 1.83 | -0.01 0.04 -0.06 | 0.86 0.00 | -0.74 -1.28", "In1 | -2.19 2.51 0.27 | 0.08 -0.04 0.07 | 0.01 0.00 | 1.98 1.98", "In2 | -2.27 -0.12 2.51 | 0.12 0.11 -0.03 | 0.01 0.00 | 1.98 1.98", "In3 | 0.41 2.98 2.59 | -0.10 -0.08 -0.02 | 0.01 0.00 | 1.98 1.97", "O7 | 1.95 3.70 1.23 | -0.02 -0.01 0.00 | 0.00 0.00 | -1.31 -1.31", "O8 | -3.18 3.67 -1.21 | 0.03 -0.01 0.03 | 0.00 0.00 | -1.31 -1.31", "O9 | -3.66 -1.37 3.55 | 0.05 0.03 -0.04 | 0.00 0.00 | -1.31 -1.31"]}, "curves_in_HSE06": {"columns": "x | Q in u½Å | the cell's energy in eV above its own minimum, of v_In(+1) | of v_In(0). Brackets mark a point that the curve leaves out, as one charge's electrons are changing their state there or before it, and a dash one that wasn't obtained.", "points": ["-1.92 | -5.64 | 2.591 | –", "-1.39 | -4.09 | 1.392 | –", "-0.90 | -2.65 | 0.594 | (2.771)", "-0.43 | -1.28 | 0.140 | 1.735", "0.00 | 0.00 | 0.000 | 0.882", "0.25 | 0.73 | 0.046 | 0.509", "0.50 | 1.47 | 0.182 | 0.232", "0.75 | 2.20 | 0.390 | 0.060", "1.00 | 2.94 | (0.583) | 0.000", "1.39 | 4.07 | (0.794) | 0.152", "1.76 | 5.17 | – | 0.616", "2.13 | 6.25 | – | 1.418", "2.50 | 7.34 | – | 2.622"]}, "host_crystal": {"primitive_cell_Å": ["5.0785 5.0785 5.0785", "5.0785 -5.0785 -5.0785", "-5.0785 5.0785 -5.0785"], "supercell_matrix": [[-1, 1, 0], [-1, -1, -2], [-1, -2, -1]], "nearest_image_Å": 14.4, "means_over_directions_in_r²SCAN": {"optical_permittivity": 4.31, "static_permittivity": 10.5, "mean_longitudinal_optical_phonon_meV": 70}, "masses_of_one_band_and_valley_in_HSE06": {"electron": {"density_of_states": 0.22, "harmonic_mean": 0.22}, "hole": {"density_of_states": 5.0, "harmonic_mean": 4.4}}}, "notes_on_the_results": {"notes_with_values_in_HSE06_unless_they_name_another_method": ["The search for starts, in HSE06 or r²SCAN, met a state well under its own lowest v_In(+1), at this charge or another, in which the host had rearranged further or another defect had formed. That state wasn't taken as a start.", "In HSE06 the carrier changes its orbital on the defect between the minima. The curves keep to one orbital, so barriers beyond that change are less sure."]}, "run_times": ["HSE06 relaxation and search for lower electronic states in our DFT code, 3 runs (159 atoms): 33 to 38 s each on one H200.", "HSE06 in our DFT code: both charges' relaxations, the points of both curves, and the searches for lower electronic states (159 atoms): 245 s on one H200.", "HSE06 relaxation of the perfect supercell, and band edges in the primitive cell, in our DFT code (160 atoms): 18 s on one H200.", "HSE06 electron–phonon couplings with the band edges in our DFT code (159 atoms): 305 s on one H200.", "DD-r²SCAN in our DFT code: both charges' relaxations, the points of both curves, and the searches for lower electronic states (159 atoms): 381 s on one H200.", "DD-r²SCAN relaxation of the perfect supercell, and band edges in the primitive cell, in our DFT code (160 atoms): 17 s on one H100.", "HISS in our DFT code: both charges' relaxations, the points of both curves, and the searches for lower electronic states (159 atoms): 417 s on one H200.", "HISS relaxation of the perfect supercell, and band edges in the primitive cell, in our DFT code (160 atoms): 38 s on one H200.", "r²SCAN in our DFT code: both charges' relaxations, the points of both curves, and the searches for lower electronic states (159 atoms): 1,391 s on 32 vCPUs (AMD EPYC).", "r²SCAN relaxation of the perfect supercell, and band edges in the primitive cell, in our DFT code (160 atoms): 28 s on 32 vCPUs (AMD EPYC)."]}